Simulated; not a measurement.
{"formula": "Bi3B5O12", "space_group": "Pnma", "property": "point defect", "of": {"defect": "Cl on O's site", "site": ["O", "4c", 0.3399, 0.25, 0.1476]}, "method": {"name": "r²SCAN+rVV10 supercell at one k-point, searched from several starting structures in PBEsol, relaxed in VASP, given its energies by single points in our DFT code, corrected for its size, and set against HSE06's band edges", "program": "VASP 6.6.1 for the supercells' structures, with our DFT code for their energies, our DFT code for the band edges and the permittivity, and pydefect 0.10.1 for the correction", "known_error": "Twenty donors' levels were 0.15 eV from measured ones on average, but the seven deeper than 0.1 eV were 0.4 off and the worst 1.4; formation energies were 0.5 eV off for Schottky and Frenkel pairs, nearly all in halides, and a like calculation of neutral oxygen vacancies was 0.8 eV off. All those tests but the oxygen vacancies' had VASP's energies for the supercells, and not our DFT code's. The cells weren't relaxed again in our DFT code, which would usually change the energies only slightly. A capture's relaxation and emission peak are more sensitive to that."}, "notes": ["The remaining notes are on the crystal's structure and ground state.", "Without spin–orbit coupling, a wide gap in r²SCAN+rVV10 of an oxide of Bi is typically within about 10% of the measured edge of absorption.", "With spin–orbit coupling a gap in r²SCAN+rVV10 is usually too narrow, so it needn't be nearer the real one than the gap without."], "caution": "Some of these results are doubtful; see the notes after them.", "structure": {"cell": {"a": 6.524, "b": 7.714, "c": 18.446}, "sites": [["Bi", "4c", 0.0374, 0.25, 0.1857], ["Bi", "8d", 0.0136, 0.5149, 0.5968], ["B", "4c", 0.2043, 0.25, 0.9888], ["B", "4c", 0.3315, 0.25, 0.4812], ["B", "4c", 0.4352, 0.25, 0.6109], ["B", "8d", 0.1285, 0.5954, 0.2313], ["O", "4c", 0.0291, 0.25, 0.0405], ["O", "4c", 0.1378, 0.25, 0.9141], ["O", "4c", 0.1849, 0.25, 0.4265], ["O", "4c", 0.276, 0.25, 0.5532], ["O", "4c", 0.3399, 0.25, 0.1476], ["O", "4c", 0.3789, 0.25, 0.7692], ["O", "8d", 0.1126, 0.5932, 0.1569], ["O", "8d", 0.1488, 0.057, 0.2666], ["O", "8d", 0.1739, 0.5914, 0.5011]], "relaxed_in": "r²SCAN+rVV10", "starting_structure": "a calculated one from the Materials Project"}, "values": {"host_band_gap_eV": 4.7, "stable_charges": [1, 0, -1], "transition_levels": [{"charges": "+1/0", "above_valence_band_eV": 3.59, "below_conduction_band_eV": 1.1, "kind": "electron localised at the defect"}, {"charges": "0/-1", "above_valence_band_eV": null, "below_conduction_band_eV": null}], "formation_energy_with_fermi_level_at_valence_band_top_eV": {"+1": -0.85, "0": 2.74, "-1": 6.82}, "formation_energy_with_fermi_level_in_mid_gap_eV": 1.49, "growth_for_these_energies": {"favours_the_defect": "most", "chemical_potentials_from_elements_at_0_K_eV": {"Cl": -2.16, "O": -2.35}, "in_equilibrium_with": ["the phases into which the crystal would decompose, in its place", "elemental Bi", "solid BiB₃O₆ from the Materials Project", "solid Bi₄B₆O₁₅ from the Materials Project", "solid BiOCl from the Materials Project"]}, "unpaired_electrons": {"+1": 0, "0": 1, "-1": 0}, "capture_of_a_carrier": {"charge_before": 0, "captures": "hole", "zero_phonon_line_eV": 3.59, "relaxation_energy_eV": 1.36, "mean_phonon_energy_meV": 52, "huang_rhys_factor": null, "classical_barrier_to_nonradiative_capture_eV": 0.92, "emission_peak_if_radiative_eV": 2.24, "emission_width_at_300_K_eV": 0.72}}, "ground_state": {"method": "r²SCAN+rVV10", "program": "our DFT code", "energy_above_hull_meV_per_atom": 16, "magnetic_order": "none"}, "notes_on_the_results": {"notes": ["Charges from +1 to −1 were calculated, in a supercell of 160 atoms whose images lie 10.1 Å apart. There, at one mean-value k-point, away from Γ, VASP relaxed 13 defect structures with PBEsol, and then, with r²SCAN+rVV10, the best at each charge that the defect held. A relaxation stops, often at its first step in the second functional, once it is predicted to gain under 4 meV more in the first or 8 meV in the second, and that gain is counted. One that runs out of steps may have up to 50 meV left. The size correction (after Kumagai and Oba) uses a static permittivity of 9.3 to 16.3 by axis. Of three sites it is on the one that is lowest at a charge of +1, by 2.21 and 2.84 eV in PBEsol. Its other charges were started only there, and on another site its levels may differ. Of the nine sites that O has, only three were calculated.", "Aligned by the mean electrostatic potential, HSE06's valence-band top lies 0.57 eV below r²SCAN+rVV10's, and its conduction-band bottom 0.31 eV above r²SCAN+rVV10's, whose gap is 3.82 eV with the supercell's settings. These values leave out spin–orbit coupling, which narrows the ground state's gap by 0.42 eV. Unless it is said below, a deep level stays put while those edges move, so its depth changes by that edge's shift.", "The formation energies and levels are from single points in our DFT code with r²SCAN+rVV10, at the same k-point, on the structures that VASP relaxed: the perfect cell's and the defect's at charges of +1, 0 and −1, and also as the trapped electron distorts it. The elements' energies are our DFT code's too, as the chemical potentials are. The structures, the spins, the orbitals that decide which states count and the relaxation that follows a capture are VASP's. So are r²SCAN's own gap and band edges above, and the energy by which the perfect crystal traps a carrier, which therefore compares only roughly with the energies here.", "At the level (+1/0) the electron is localised on a single Bi (one with 4 O neighbours). Its energy is taken from the orbital that it fills, in the distorted cell with that orbital empty, since r²SCAN would spread it out, and moves with the conduction-band bottom from r²SCAN to HSE06. The level (0/−1) isn't settled, since if the localised electron comes out too deep, it comes out too near the conduction band. The crossing (+1/−1) doesn't depend on that, and lies 3.84 eV above the valence-band top.", "At a charge of +1, it has 4 Bi at 2.70 to 3.08 Å and 8 O at 2.92 to 3.07 Å, where O had 3 Bi at 2.09 to 2.25 Å and 8 O at 2.63 to 3.04 Å, and lies 0.3 Å off the site, and one Bi atom has moved 0.9 Å away from the defect's site. At a charge of −1, it has 3 Bi at 2.68 to 2.94 Å and 8 O at 2.90 to 3.02 Å, where O had 3 Bi at 2.09 to 2.25 Å and 8 O at 2.63 to 3.04 Å, and lies 0.4 Å off the site, and 2 Bi atoms have moved 0.9 to 1.2 Å away from the defect's site. At a charge of 0 the defect has the localised electron. 71% of its orbital is on one Bi. The Bi's 4 bonds to O, of 2.19 to 2.54 Å, change by between −0.18 and +0.42 Å. The Bi moves 0.33 Å relative to those neighbours.", "These energies put the crystal 16 meV per atom above its competing phases of other formulas, which is within the functional's error, so it is taken as level with them, which narrows the chemical potentials' range or fixes them.", "At a charge of 0 the defect can capture a hole from the valence-band top, which frees 3.59 eV. The atoms then move, by 6.4 amu^½ Å in mass-weighted distance, and give 1.36 eV to phonons, so the emission peaks at 2.24 eV. Of that relaxation, 0.21 eV is the correction for the cell's size, mostly for the ions' polarisation beyond it. The motion and its forces are only those within the cell. By the forces that set off that motion, the phonons' mean energy is 52 meV, and so the Huang–Rhys factor is 26. That makes the band 0.63 eV wide at half its height in the cold, and 0.72 eV at 300 K. The two states' parabolas cross 0.92 eV up, which is the classical barrier to capture without light. Any error in HSE06's gap passes into these energies. Stiff modes rule the phonons' mean energy, and far softer ones the atoms' motion, so that Huang–Rhys factor can't be trusted. The hole is taken from its band's edge, though by this method it first traps itself in this crystal, by 0.62 eV, which would lower the zero-phonon line by as much. In our tests in GaN, this method's emission peaks were 0.15 to 0.9 eV too low.", "By this method an electron also traps itself in the perfect crystal, by 0.66 eV, so no more than the rest of its depth binds it to the defect.", "These numbers aren't settled, and are only for information. Counted from the valence-band top, the runs put the level (0/−1) at 4.08 eV.", "Cl₂ and O₂ are taken as no richer than at 1000 K and 1 bar, and all else is at 0 K. With the Fermi level less than 0.85 eV above the valence-band top its energy is below zero, so it would form until it had pushed the Fermi level back. The supercell's shape and volume were held, and the strain around this Cl reaches its images, so the formation energies may be too high or too low.", "The charge 0 is stable by only 0.25 eV, which is within this method's error, so it may not be stable at all. Only the nearest neighbours are listed, so longer bonds may be left out. In such a compound of Bi, HSE06's gap may be too wide as well as too narrow, and the levels' depths err with it. The edges' error also passes into the formation energies of charged states, and of those with a shallow or localised carrier.", "The remaining notes are on the crystal's structure and ground state.", "The ground state's band edges weren't searched for again with spin–orbit coupling, so its gap with that may be too wide."]}, "run_times": {"this_property": ["Our DFT code, r²SCAN single point, 2 runs (80 atoms): 17 s (12 k-points) and 36 s (48 k-points) on 16 vCPUs (AMD EPYC).", "Our DFT code, r²SCAN single point with band energies, 3 runs (80 atoms, 12 k-points): from 23 s (bands at 7 k-points) to 51 s (bands at 22 k-points) on 16 vCPUs, summing to 1.7 min.", "Our DFT code, HSE06 single point with band energies (80 atoms, 9 k-points, bands at 5 k-points): 8.7 min on 32 vCPUs (AMD EPYC).", "Our DFT code, r²SCAN single point with band energies (80 atoms, 30 k-points, bands at 4 k-points): 28 s on 16 vCPUs (Intel Xeon Platinum 8375C).", "Our DFT code, r²SCAN DFPT Γ-point phonons, permittivity and Born charges with their ground state (80 atoms, 12 k-points, further k-points of its own for the field's response): 4.8 min on 16 vCPUs (AMD EPYC).", "pydefect, finite-size charge corrections, 21 runs: 2 to 10 s each on 4 vCPUs, summing to 91 s.", "Our DFT code, r²SCAN+rVV10 single point, 5 runs (160 atoms, 1 k-point): from 66 s (charged cell) to 5.4 min (spin-polarised) on 4 vCPUs (Intel Xeon), summing to 10 min.", "Our DFT code, r²SCAN+rVV10 single point with band energies, 2 runs (80 atoms, 30 k-points): 2.0 min (bands at 12 k-points) and 2.8 min (bands at 4 k-points) on 4 vCPUs (Intel Xeon).", "Its runs, timed or not, include those on the perfect crystal, and any on an element, but not those behind its hull of competing phases."]}}